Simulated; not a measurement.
{"formula": "AcCuPuO6", "space_group": "C2", "property": "effective masses", "method": {"name": "r²SCAN without spin–orbit coupling or phonons, as the bare bands' conductivity masses, averaged over each edge's carriers at 300 K", "program": "The DFT code and BoltzTraP2 26.3.1"}, "notes": ["A carrier's mass is the harmonic mean over directions.", "The distance to the next band is the least at one k-point, among the states within 0.1 eV of the edge.", "The moments are held in their order, which a real crystal may have lost at 300 K. Another order, even of nearly the same energy, can halve or double a heavy mass.", "Values are capped at 50 mₑ. A heavier mass is only rough, and the interpolation's noise can make it far too light.", "In reality an actinide's 5f bands are much changed by spin–orbit coupling and by correlation, which are left out, so the figures for any edge that is made of them are only a rough guide.", "The remaining notes are on the crystal's structure and ground state.", "A partly filled 5f shell has several states in r²SCAN, and a calculation can end in one that is up to 0.1 eV per atom above the lowest, with another gap and another ranking of the magnetic orders.", "r²SCAN puts the filled 5f levels of plutonium too high and the empty ones too low, so the real gap may be much wider than r²SCAN's, as it was by 1.5 to 2 eV in our tests of three dioxides.", "With spin–orbit coupling a gap in r²SCAN is usually too narrow, so it needn't be nearer the real one than the gap without.", "r²SCAN can choose the wrong magnetic order, or give one to a crystal that really has none."], "caution": "Some of these results are doubtful; see the notes after them.", "values": {"electron_mass_mₑ": 17, "electron_masses_by_direction_mₑ": {"along b": 8.8, "along a": 16, "normal to the ab plane": "over 50"}, "electron_density_of_states_mass_mₑ": 18, "effective_density_of_conduction_states_at_300_K_per_cm3": 1.8e+21, "distance_to_the_next_conduction_band_of_its_spin_eV": 0.1, "hole_mass_mₑ": 7.0, "hole_masses_by_direction_mₑ": {"along a": 2.5, "along b": 49, "normal to the ab plane": "over 50"}, "hole_density_of_states_mass_mₑ": 11, "effective_density_of_valence_states_at_300_K_per_cm3": 9.6e+20, "distance_to_the_next_valence_band_of_its_spin_eV": 0.02}, "structure": {"cell": {"a": 5.645, "b": 8.812, "c": 5.432, "beta": 94.01}, "sites": [["Cu", "2a", 0, 0, 0], ["Ac", "2b", 0, 0.303, 0.5], ["Pu", "2a", 0, 0.6622, 0], ["O", "4c", 0.128, 0.8326, 0.2135], ["O", "4c", 0.1463, 0.5177, 0.2329], ["O", "4c", 0.1879, 0.1512, 0.184]], "relaxed_in": "r²SCAN", "starting_structure": "a calculated one from the Alexandria database"}, "ground_state": {"method": "r²SCAN", "program": "dft", "energy_above_hull_meV_per_atom": 58, "magnetic_order": "antiferromagnetic"}, "notes_on_the_results": {"notes": ["Electrons: 8.80 mₑ along b, 15.7 along a and 3300 normal to the ab plane, with a harmonic mean of 16.9. Their density-of-states mass, with all bands and valleys, is 17.5 mₑ. At the edge's own wavevector, the next band of its spin lies 0.19 eV higher. Among the states within 0.1 eV of the edge, that vertical distance falls to about 0.10 eV.", "Holes: 2.47 mₑ along a, 49.3 along b and 210 normal to the ab plane, with a harmonic mean of 6.98. Their density-of-states mass, with all bands and valleys, is 11.4 mₑ. At the edge's own wavevector, the next band of its spin lies 0.18 eV lower. Among the states within 0.1 eV of the edge, that vertical distance falls to about 0.02 eV.", "The gap of these bands, 0.99 eV, is well under HSE06's, 2.55, so their edges may be other states than the real ones, or have other shapes.", "The magnetic cell is twice as large as the crystal's primitive cell. That folds the bands, so the next band can be the same one, brought from another wavevector.", "The remaining notes are on the crystal's structure and ground state.", "The ground state's moments on plutonium are the spins alone, without the orbital moments that spin–orbit coupling brings. The real moments on plutonium, and their order, may be quite different, or they may vanish."], "on_the_method": {"known_error": "We have no test on magnets or on bands as narrow as its electrons' and holes', whose masses depend strongly on the functional, and whose real carriers often hop as small polarons."}}, "run_times": {"this_property": ["r²SCAN single point with band energies, 6 runs (18 atoms, 180 k-points, spin-polarised): from 56 s (bands at 1 k-point) to 4.2 min (bands at 303 k-points) on 16 vCPUs (Intel Xeon), summing to 16 min.", "BoltzTraP2, band interpolation and Boltzmann transport (18 atoms, 14 bands, 374 irreducible k-points): 8 s on 4 vCPUs (Intel Xeon).", "Together these used 4.2 vCPU-hours."]}}